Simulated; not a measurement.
{"formula": "Cs2La2CeSe6", "space_group": "C2/m", "property": "band gap under pressure", "method": {"name": "r²SCAN+rVV10, from cells of slightly less and more volume with the shape and atoms relaxed, at 0 K", "program": "dft", "known_error": "In our tests of r²SCAN on nine mostly stiff crystals without moments, the gap's dE/d ln V was on average 1.0 eV from the measured one and its dE/dP 7 meV per GPa, though a soft crystal's error per GPa can be many times that."}, "notes": ["The remaining notes are on the crystal's structure and ground state.", "r²SCAN leaves the 4f electron of trivalent Ce at the Fermi level, which can make an insulator a metal. A partly filled 4f shell has several states in r²SCAN, and a calculation can end in one that is up to 0.1 eV per atom above the lowest.", "The gap in r²SCAN+rVV10 is typically 20 to 30% too narrow, by our tests."], "caution": "The crystal's structure or ground state is in some doubt; see the notes after the results.", "structure": {"cell": {"a": 7.567, "b": 13.026, "c": 8.796, "beta": 106.97}, "sites": [["Cs", "4g", 0, 0.1704, 0], ["La", "4h", 0, 0.3339, 0.5], ["Ce", "2c", 0, 0, 0.5], ["Se", "4i", 0.2533, 0, 0.3136], ["Se", "8j", 0.2228, 0.16, 0.6865]], "relaxed_in": "r²SCAN+rVV10", "starting_structure": "a calculated one from the Alexandria database"}, "values": {"gap_slope_with_pressure_meV_per_GPa": 47.9, "gap_slope_with_log_volume_eV": -1.33, "least_direct_gap_slope_with_log_volume_eV": -1.35, "hydrostatic_bulk_modulus_GPa": 27.8}, "ground_state": {"method": "r²SCAN+rVV10", "program": "dft", "energy_above_hull_meV_per_atom": 49, "band_gap_eV": 1.2, "magnetic_order": "none"}, "notes_on_the_results": {"notes": ["With 2% less and more volume (steps of 0.02 in ln V), and the shape and atoms relaxed, the pressure changes by +0.58 and −0.53 GPa, which is a bulk modulus of 27.8 GPa. Each 1% of volume changes a by 0.27%, b by 0.26% and c by 0.44%, and the angles too.", "The r²SCAN+rVV10 gap changes by +27 meV when squeezed and by −26 meV when stretched, so dE/d ln V is −1.33 eV and dE/dP is 47.9 meV per GPa.", "The gap stays direct, so the least direct gap has nearly the same slope.", "The remaining notes are on the crystal's structure and ground state.", "Its Ce comes out tetravalent, with no moment, which is doubtful in a compound without N, O, F or Cl: in our tests Ce was trivalent in all 30 such compounds that had a gap and a measured structure, though most of their formulas ask for that. So the real crystal, if it exists, may have moments on Ce, and then a narrower gap or none, whatever the method's usual error."]}, "run_times": {"this_property": ["r²SCAN+rVV10 relaxation in a fixed cell, 7 runs (11 atoms, 100 k-points): from 17 s (1 step) to 43 s (4 steps) on 16 vCPUs (Intel Xeon), summing to 3.0 min.", "r²SCAN+rVV10 single point with band energies, 3 runs (11 atoms, 3×3×3 k-mesh): from 10 s (bands at 36 k-points) to 30 s (bands at 35 k-points) on 16 vCPUs (Intel Xeon), summing to 52 s.", "Together these used 61 vCPU-minutes."]}}